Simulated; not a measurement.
{"series": "Au through openings in monolayer h-BN", "what_changes": "the opening", "about": "These values are gathered from the members' own records, and the series may have further members that aren't given here. A pair of members is compared in the methods that have both. The methods disagree on it if two put it in opposite orders, each by more than any stated margin, and it's otherwise too close to tell if one is within that margin. Signs are counted likewise. A percentage is null where the mean size is within the margin. Agreement between methods doesn't show that they're right.", "quantities": [{"quantity": "the barrier for one neutral atom to pass through, from where it lands on the upper face (0 where it falls into the opening; a low one can hide a deep trap, as it leaves out the energy to get away), in eV", "methods_and_checks": ["Plane-wave PAW DFT in our DFT code, on a neutral, free-standing sheet. r²SCAN+rVV10 (in TaS₂ and NbS₂, rev-vdW-DF2) relaxed the minima and paths, which the learned potential PET-MAD-S 1.6 proposed, and the other functionals are single points at its structures. The barriers are unchecked, as we found no measured one for a metal's passage through a known opening. Against related measurements, mostly on supported sheets or bulk crystals, r²SCAN+rVV10 missed two of our marks. Taking a top under the free atom's energy plus 0.3 eV as passable, it gave 4 of 5 reported outcomes (3 of them inferred with DFT's help), but not the only one that was blocked, Au at bilayer silica. For K on graphene it gave a binding 46% (0.46 eV) stronger, and a height just over 7% lower, than those on graphite, against marks of 25% and 7%. It met our marks on 6 bond lengths in graphene's holes (1.2% off on average; 4 are EXAFS fits of N-doped carbon powders) and on adatoms' sites and magnetism (5 of 6 right, but not Co's site). The search can miss a lower path or minimum. A second one, with other random starts and twice the effort, moved 5 of 58 random cases' barriers by over 0.1 eV: one down by 0.4 eV (53%), and four up by 8 to 14%. Another learned potential led DFT to a barrier over 0.1 eV lower in 2 of 27 (by 4 to 5%), and to such a deeper minimum in 1 of 28 (by 7% of its binding). Cells about twice as large moved 10 barriers by 0.05 eV on average (1.5% of their mean, but 45% of the smallest), and their binding energies by up to 7%, though the cases that depend most on the k-mesh weren't among them. In 4 cases VASP, on the same structures, differed by up to 0.02 eV in the barrier (at most 8%) and up to 0.13 eV in the binding energy (29% of that one)."], "members": [{"member": "a 21.8° tilt boundary of pentagons and heptagons, with B–B bonds", "r²SCAN+rVV10": 4.58, "HSE06+rVV10": 4.78, "rev-vdW-DF2": 4.58, "RPBE": 4.55}, {"member": "a 21.8° tilt boundary of pentagons and heptagons, with N–N bonds", "r²SCAN+rVV10": 3.72, "HSE06+rVV10": 4.21, "rev-vdW-DF2": 3.73, "RPBE": 3.66}, {"member": "no defect", "r²SCAN+rVV10": 8.14, "HSE06+rVV10": 8.59, "rev-vdW-DF2": 7.88, "RPBE": 7.68}, {"member": "a single B vacancy", "note": "In r²SCAN+rVV10 the cell's moment is 2 μB at the upper landing and 0 at the top, so the barrier assumes that the spin changes freely on the way. In r²SCAN+rVV10 the opening holds the atom 3.4 eV more tightly than the perfect sheet does, so getting away costs more than passing.", "r²SCAN+rVV10": 0.85, "HSE06+rVV10": 0.83, "rev-vdW-DF2": 0.75, "RPBE": 0.85}, {"member": "a single B vacancy whose 3 rim atoms are replaced by O", "r²SCAN+rVV10": 3.22, "HSE06+rVV10": 3.49, "rev-vdW-DF2": 3.27, "RPBE": 3.43}, {"member": "a single N vacancy", "r²SCAN+rVV10": 3.46, "HSE06+rVV10": 3.53, "rev-vdW-DF2": 3.62, "RPBE": 3.82}, {"member": "a divacancy", "note": "In r²SCAN+rVV10 the opening holds the atom 5.5 eV more tightly than the perfect sheet does, so getting away costs more than passing.", "r²SCAN+rVV10": 0.12, "HSE06+rVV10": 0.1, "rev-vdW-DF2": 0.16, "RPBE": 0.22}, {"member": "a four-atom hole (one B and its three neighbours)", "note": "In r²SCAN+rVV10 the opening holds the atom 1.7 eV more tightly than the perfect sheet does, so getting away costs more than passing.", "r²SCAN+rVV10": 0.12, "HSE06+rVV10": 0.07, "rev-vdW-DF2": 0.19, "RPBE": 0.39}, {"member": "a four-atom hole (one N and its three neighbours)", "note": "From above the atom relaxes as far as it does from below, so no barrier was found on the way in. What holds it back is the depth of its minimum. Another drop stopped further out, at a height of 2.2 Å and 4.5 eV higher in r²SCAN+rVV10, and the hop in from there wasn't climbed. In r²SCAN+rVV10 the opening holds the atom 4.7 eV more tightly than the perfect sheet does, so getting away costs more than passing.", "r²SCAN+rVV10": 0.0}, {"member": "a four-atom hole (one N and its three neighbours) whose 6 rim atoms are replaced by O", "r²SCAN+rVV10": 1.08, "HSE06+rVV10": 1.15, "rev-vdW-DF2": 1.15, "RPBE": 1.59}, {"member": "a four-atom hole (one N and its three neighbours) whose 6 rim atoms each carry one H", "r²SCAN+rVV10": 1.16, "HSE06+rVV10": 1.24, "rev-vdW-DF2": 1.15, "RPBE": 1.29}, {"member": "a six-atom hole (one ring)", "note": "From above the atom relaxes as far as it does from below, so no barrier was found on the way in. What holds it back is the depth of its minimum. In r²SCAN+rVV10 the opening holds the atom 3.6 eV more tightly than the perfect sheet does, so getting away costs more than passing.", "r²SCAN+rVV10": 0.0}, {"member": "a six-atom hole (one ring) whose 6 rim atoms each carry one H", "r²SCAN+rVV10": 0.72, "HSE06+rVV10": 0.84, "rev-vdW-DF2": 0.66, "RPBE": 0.75}], "agreement": {"margin": 0.1, "all methods": {"on_each_member's_sign": {"agree": 9, "disagree": 0, "too_close_to_tell": 2}, "on_each_pair's_order": {"agree": 50, "disagree": 1, "too_close_to_tell": 4}}, "HSE06+rVV10 against r²SCAN+rVV10": {"on_each_member's_sign": {"agree": 9, "disagree": 0, "too_close_to_tell": 2}, "on_each_pair's_order": {"agree": 51, "disagree": 0, "too_close_to_tell": 4}, "mean_difference": 0.151, "mean_absolute_difference_as_percent_of_the_mean_size": 6.8, "mean_absolute_difference_in_changes_between_members_as_percent_of_their_mean_size": 7.8}, "rev-vdW-DF2 against r²SCAN+rVV10": {"on_each_member's_sign": {"agree": 11, "disagree": 0}, "on_each_pair's_order": {"agree": 52, "disagree": 0, "too_close_to_tell": 3}, "mean_difference": -0.00273, "mean_absolute_difference_as_percent_of_the_mean_size": 3.1, "mean_absolute_difference_in_changes_between_members_as_percent_of_their_mean_size": 4.5}, "RPBE against r²SCAN+rVV10": {"on_each_member's_sign": {"agree": 11, "disagree": 0}, "on_each_pair's_order": {"agree": 51, "disagree": 1, "too_close_to_tell": 3}, "mean_difference": 0.0964, "mean_absolute_difference_as_percent_of_the_mean_size": 7.9, "mean_absolute_difference_in_changes_between_members_as_percent_of_their_mean_size": 10.7}}}, {"quantity": "the atom's binding energy in the deepest minimum that was found at the opening with the sheet's atoms in their places, from the free atom (positive where it binds), in eV", "methods_and_checks": ["Plane-wave PAW DFT in our DFT code, on a neutral, free-standing sheet. r²SCAN+rVV10 (in TaS₂ and NbS₂, rev-vdW-DF2) relaxed the minima and paths, which the learned potential PET-MAD-S 1.6 proposed, and the other functionals are single points at its structures. The barriers are unchecked, as we found no measured one for a metal's passage through a known opening. Against related measurements, mostly on supported sheets or bulk crystals, r²SCAN+rVV10 missed two of our marks. Taking a top under the free atom's energy plus 0.3 eV as passable, it gave 4 of 5 reported outcomes (3 of them inferred with DFT's help), but not the only one that was blocked, Au at bilayer silica. For K on graphene it gave a binding 46% (0.46 eV) stronger, and a height just over 7% lower, than those on graphite, against marks of 25% and 7%. It met our marks on 6 bond lengths in graphene's holes (1.2% off on average; 4 are EXAFS fits of N-doped carbon powders) and on adatoms' sites and magnetism (5 of 6 right, but not Co's site). The search can miss a lower path or minimum. A second one, with other random starts and twice the effort, moved 5 of 58 random cases' barriers by over 0.1 eV: one down by 0.4 eV (53%), and four up by 8 to 14%. Another learned potential led DFT to a barrier over 0.1 eV lower in 2 of 27 (by 4 to 5%), and to such a deeper minimum in 1 of 28 (by 7% of its binding). Cells about twice as large moved 10 barriers by 0.05 eV on average (1.5% of their mean, but 45% of the smallest), and their binding energies by up to 7%, though the cases that depend most on the k-mesh weren't among them. In 4 cases VASP, on the same structures, differed by up to 0.02 eV in the barrier (at most 8%) and up to 0.13 eV in the binding energy (29% of that one)."], "members": [{"member": "a 21.8° tilt boundary of pentagons and heptagons, with B–B bonds", "r²SCAN+rVV10": 1.47, "HSE06+rVV10": 1.09, "rev-vdW-DF2": 1.3, "RPBE": 0.8}, {"member": "a 21.8° tilt boundary of pentagons and heptagons, with N–N bonds", "r²SCAN+rVV10": 0.65, "HSE06+rVV10": 0.37, "rev-vdW-DF2": 0.53, "RPBE": 0.01}, {"member": "no defect", "r²SCAN+rVV10": 0.54, "HSE06+rVV10": 0.32, "rev-vdW-DF2": 0.37, "RPBE": -0.19}, {"member": "a single B vacancy", "r²SCAN+rVV10": 3.94, "HSE06+rVV10": 3.84, "rev-vdW-DF2": 3.89, "RPBE": 3.1}, {"member": "a single B vacancy whose 3 rim atoms are replaced by O", "r²SCAN+rVV10": 0.55, "HSE06+rVV10": 0.33, "rev-vdW-DF2": 0.37, "RPBE": -0.17}, {"member": "a single N vacancy", "r²SCAN+rVV10": 3.63, "HSE06+rVV10": 3.36, "rev-vdW-DF2": 3.48, "RPBE": 2.74}, {"member": "a divacancy", "r²SCAN+rVV10": 6.04, "HSE06+rVV10": 5.79, "rev-vdW-DF2": 5.56, "RPBE": 4.51}, {"member": "a four-atom hole (one B and its three neighbours)", "r²SCAN+rVV10": 2.22, "HSE06+rVV10": 1.8, "rev-vdW-DF2": 1.8, "RPBE": 1.07}, {"member": "a four-atom hole (one N and its three neighbours)", "r²SCAN+rVV10": 5.27, "HSE06+rVV10": 4.86, "rev-vdW-DF2": 3.86, "RPBE": 2.75}, {"member": "a four-atom hole (one N and its three neighbours) whose 6 rim atoms are replaced by O", "note": "In r²SCAN+rVV10 a minimum away from the opening lies 0.08 eV deeper.", "r²SCAN+rVV10": 0.46, "HSE06+rVV10": 0.28, "rev-vdW-DF2": 0.26, "RPBE": -0.25}, {"member": "a four-atom hole (one N and its three neighbours) whose 6 rim atoms each carry one H", "r²SCAN+rVV10": 0.68, "HSE06+rVV10": 0.4, "rev-vdW-DF2": 0.5, "RPBE": -0.11}, {"member": "a six-atom hole (one ring)", "r²SCAN+rVV10": 4.13, "HSE06+rVV10": 3.74, "rev-vdW-DF2": 3.92, "RPBE": 3.21}, {"member": "a six-atom hole (one ring) whose 6 rim atoms each carry one H", "r²SCAN+rVV10": 0.69, "HSE06+rVV10": 0.41, "rev-vdW-DF2": 0.47, "RPBE": -0.06}], "agreement": {"margin": 0.1, "all methods": {"on_each_member's_sign": {"agree": 7, "disagree": 4, "too_close_to_tell": 2}, "on_each_pair's_order": {"agree": 61, "disagree": 2, "too_close_to_tell": 15}}, "HSE06+rVV10 against r²SCAN+rVV10": {"on_each_member's_sign": {"agree": 13, "disagree": 0}, "on_each_pair's_order": {"agree": 64, "disagree": 0, "too_close_to_tell": 14}, "mean_difference": -0.283, "mean_absolute_difference_as_percent_of_the_mean_size": 12.2, "mean_absolute_difference_in_changes_between_members_as_percent_of_their_mean_size": 4.8}, "rev-vdW-DF2 against r²SCAN+rVV10": {"on_each_member's_sign": {"agree": 13, "disagree": 0}, "on_each_pair's_order": {"agree": 66, "disagree": 0, "too_close_to_tell": 12}, "mean_difference": -0.305, "mean_absolute_difference_as_percent_of_the_mean_size": 13.1, "mean_absolute_difference_in_changes_between_members_as_percent_of_their_mean_size": 12.7}, "RPBE against r²SCAN+rVV10": {"on_each_member's_sign": {"agree": 7, "disagree": 4, "too_close_to_tell": 2}, "on_each_pair's_order": {"agree": 66, "disagree": 2, "too_close_to_tell": 10}, "mean_difference": -0.989, "mean_absolute_difference_as_percent_of_the_mean_size": 42.5, "mean_absolute_difference_in_changes_between_members_as_percent_of_their_mean_size": 20.7}}}]}